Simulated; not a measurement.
{"formula": "C5H4MnN2O5", "space_group": "P2_1", "property": "magnetic ordering temperature, exchange couplings and magnons", "method": {"name": "r²SCAN+rVV10 fit to collinear orders' energies, with a classical Monte Carlo", "program": "The DFT code and UppASD 6.0.2", "known_error": "On insulators in our tests, it came within a quarter of the measured ordering temperature for 8 of 17, and was mostly too high."}, "notes": ["These values belong to the calculated collinear order, which may well not be the real one, and another order would have others.", "The couplings are from the energies of collinear orders, with the relaxed crystal held. 17 runs were made, in cells of up to 68 atoms. The k-meshes have 18 to 36 points.", "The model leaves out anisotropy, which can hold a collinear order against a small gain.", "The Curie–Weiss temperature is much rougher than an ordering temperature, and can have the wrong sign where couplings compete.", "A coupling's neighbours are the number of such pairs that an atom of its first site has, on average.", "With the same couplings, quantum spins S would have mean-field and Curie–Weiss temperatures (S + 1)/S times as large as these classical ones.", "For Cr, Mn, Fe and Ni, r²SCAN's couplings are about 1.2 to 2.2 times too strong (judging by Alaei et al., arXiv:2504.15764). Classical spins order too low, which partly hides that in the temperature.", "The remaining notes are on the crystal's structure and ground state.", "Without a U, the gap in r²SCAN+rVV10 of a compound with moments on an open d shell can be several times too narrow.", "r²SCAN+rVV10 can choose the wrong magnetic order, or give one to a crystal that really has none."], "caution": "Some of these results are doubtful; see the notes after them.", "structure": {"cell": {"a": 7.035, "b": 7.152, "c": 7.728, "beta": 117.66}, "sites": [["Mn", "2a", 0.2183, -0.002, 0.3438], ["C", "2a", 0.0667, 0.3241, 0.044], ["C", "2a", 0.1184, 0.7422, 0.6193], ["C", "2a", 0.147, 0.8213, 0.9644], ["C", "2a", 0.2211, 0.7885, 0.8292], ["C", "2a", 0.4916, 0.8503, 0.1183], ["O", "2a", 0.0657, 0.1718, 0.4623], ["O", "2a", 0.0778, 0.3928, 0.8994], ["O", "2a", 0.2295, 0.2571, 0.1918], ["O", "2a", 0.231, 0.7757, 0.5328], ["O", "2a", 0.4559, 0.5325, 0.4479], ["N", "2a", 0.3177, 0.8616, 0.1418], ["N", "2a", 0.4394, 0.8099, 0.9316], ["H", "2a", 0.3552, 0.6127, 0.4688], ["H", "2a", 0.3447, 0.3654, 0.7693], ["H", "2a", 0.3747, 0.4299, 0.3621], ["H", "2a", 0.4531, 0.2929, 0.1228]], "relaxed_in": "r²SCAN+rVV10", "starting_structure": "a measured one from the Crystallography Open Database"}, "values": {"neel_temperature_K": null, "mean_field_temperature_K": null, "curie_weiss_temperature_K": -28, "model_keeps_the_order": false, "magnon_bandwidth_meV": null, "mean_spins_with_what_they_induce_μB": {"Mn": 5.0}, "chief_couplings": [{"pair": "Mn–Mn", "distance_Å": 5.91, "neighbours": 2, "spins": "opposed", "J_meV": -1.88}, {"pair": "Mn–Mn", "distance_Å": 5.94, "neighbours": 2, "spins": "opposed", "J_meV": -1.59}, {"pair": "Mn–Mn", "distance_Å": 7.04, "neighbours": 2, "spins": "parallel", "J_meV": -0.06}, {"pair": "Mn–Mn", "distance_Å": 7.66, "neighbours": 2, "spins": "parallel", "J_meV": -0.01}, {"pair": "Mn–Mn", "distance_Å": 7.73, "neighbours": 2, "spins": "parallel", "J_meV": -0.08}]}, "ground_state": {"method": "r²SCAN+rVV10", "program": "dft", "energy_above_hull_meV_per_atom": 126, "magnetic_order": "antiferromagnetic"}, "notes_on_the_results": {"notes": ["They are fitted to E = −Σ J e·e over pairs of unit vectors, so a positive J favours parallel spins. There are 7 couplings, out to 7.7 Å, which take in those of longer bonds. Of the couplings, 2 are too small to tell from none, and taken as none. The fit misses the energies by 0.01 meV per spin, where those energies span 7.1 meV per spin.", "All of one atom's couplings add up to: Mn +6.64 meV. In such a sum each counts as positive where it favours this order. In the model, parallel spins lie 6.9 meV per spin above this order, with the structure held.", "Cooled in UppASD, the model ends in another collinear order, 0.14 meV per spin below this order. That gain is 4.1% of the cooled state's energy. In that state the Mn–Mn pairs at 7.04 Å that are parallel in this order have a mean cosine of −1.00, and the Mn–Mn pairs at 7.66 Å that are parallel in this order have a mean cosine of −1.00.", "In a classical Monte Carlo (UppASD) the cooled state orders at 15 K, against 27 K in mean field. Since that state isn't the collinear order that was calculated, neither of its temperatures is given as a value."]}, "run_times": {"this_property": ["r²SCAN+rVV10 single point, 17 runs (spin-polarised): from 14 s (34 atoms, 36 k-points) to 48 s (68 atoms, 18 k-points) on 16 vCPUs, summing to 6.8 min.", "UppASD, classical Heisenberg Monte Carlo temperature scan with the model's ground state (2 spins and 10 couplings per cell, supercells of some thousands of spins): 38 s on 16 vCPUs (AMD EPYC).", "Together these used 2.0 vCPU-hours."]}}